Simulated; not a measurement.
{"formula": "I", "space_group": "Cmce", "property": "the gap in a hybrid that is tuned to an exact condition in this crystal", "method": {"name": "an optimally tuned hybrid, starting from the crystal as relaxed in r²SCAN+rVV10", "program": "Our DFT code; Quantum ESPRESSO 7.5 and the patched development version 8.0dev_s227 for the tuning; Wannier90 4.0.3", "run_in": "an optimally tuned hybrid with spin–orbit coupling", "in_general": "It is a PBE-based variant of Wing et al.'s hybrid (arXiv:2012.03278). Exact exchange has a share 1/ε∞ at long range. At short range it is tuned until removing an electron from a valence Wannier function costs its level's depth. Elements beyond Ni bring spin–orbit coupling. On 16 simple solids' measured cells, ours missed measured gaps by 0.13 eV on average, 0.4 at worst, allowing for omitted zero-point motion. Quantum ESPRESSO gives the energies, Wannier90 the function, pydefect the images' term and our DFT code the bands. Our own scripts find the share and the function's level and spread, and take spin–orbit coupling and off-mesh edges from a simpler hybrid.", "caveats": ["With r²SCAN's permittivity in place of a hybrid's, this version's gaps lay 0.1 eV under the published method's on average in 16 solids, and 0.3 eV under at most."]}, "notes": ["The crystal as relaxed in r²SCAN+rVV10 was calculated, with no atom moved, in a hybrid based on PBE whose share of exact exchange changes smoothly with the distance between electrons, from one value to another, and is half-way at 1.3 Å. That distance, set by a range parameter of 0.2 per bohr, is held fixed. Quantum ESPRESSO and Wannier90 tuned the share, and our DFT code gave the bands.", "The share at short range was tuned on a Wannier function of the topmost isolated valence bands (2.5 per formula unit), the one whose mean level was highest in a first trial. Its centre is at I, and its spread is 2.15 Å²."], "caution": "Some of these results are doubtful; see the notes after them.", "values": {"band_gap_by_the_optimally_tuned_hybrid_in_eV": 1.74, "excess_of_the_least_direct_gap_over_the_band_gap_by_the_optimally_tuned_hybrid_in_eV": 0.41, "tuned_share_of_exact_exchange_at_short_range_in_%": 39, "spread_of_the_Wannier_function_that_it's_tuned_on_in_Å²": 2.15}, "structure": {"cell": {"a": 7.337, "b": 4.545, "c": 9.757}, "sites": [["I", "8f", 0, 0.1622, 0.1207]], "relaxed_in": "r²SCAN+rVV10", "starting_structure": "a measured one from the Crystallography Open Database"}, "notes_on_the_results": {"notes": ["At long range the share is 9.2%, the inverse of the electronic permittivity, which by perturbation theory in r²SCAN is 10.8, the mean of the principal values 3.2, 9.5 and 19.7. One share is a rough description of screening that differs so much by direction.", "In exact theory, taking an electron out of the highest filled level costs just that level's depth. A solid's bands are too spread out to show whether a hybrid obeys this, so it is asked of the function. In a cell of 28 atoms, with 0.21 eV added for the hole's periodic images, taking the electron out cost 0.27 eV more than the depth at a share of 24%, and 0.05 eV more than the depth at a share of 36%. A straight line through those gives the tuned share, 39.0%. An error of a tenth in the images' term would move that by 1.2 points.", "Band gap in the tuned hybrid, with spin–orbit coupling: 1.74 eV, indirect, from the zone-boundary point k = (0.5, 0.5, 0.5) to a point near k = (1, 0.07, 0). The least direct gap is 2.15 eV, at a point near k = (0.17, 0.17, 0). Without the coupling the band gap is 1.97 eV. The change that the coupling makes was found on a coarser k-mesh. Here k is in the reciprocal axes of the conventional cell."]}, "run_times": {"this_calculation": ["Our DFT code, r²SCAN DFPT permittivity and Born charges with their ground state (4 atoms, 180 k-points, 320-point k-mesh for the field's response in a reduced basis): 93 s on 16 vCPUs (AMD EPYC).", "pydefect, image-charge correction: 2 s on 4 vCPUs (AMD EPYC).", "Our DFT code, PBE-based global hybrid single point with band energies, 2 runs (4 atoms): 68 s (108 k-points, bands at 7 k-points) and 93 s (147 k-points, bands at 8 k-points) on 16 vCPUs (Intel Xeon).", "Our DFT code, range-separated hybrid single point, 2 runs (4 atoms): 24 s (108 k-points) and 35 s (147 k-points) on 16 vCPUs (AMD EPYC).", "Our DFT code, r²SCAN+SOC single point with band energies (4 atoms, 48 k-points, with a search for the band edges over many further k-points): 50 s on 16 vCPUs (AMD EPYC).", "Our DFT code, PBE-based global hybrid+SOC single point with band energies, 2 runs (4 atoms, 108 k-points): 3.8 min (bands at 1 k-point) and 4.9 min (bands at 3 k-points) on 16 vCPUs (AMD EPYC)."]}}